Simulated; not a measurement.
{"formula": "C", "space_group": "Fd-3m", "property": "a dopant's or impurity's charge states, levels and formation energy", "of": {"defect": "Re on C's site"}, "series": ["Guests on C's site in C (Fd-3m)", "Re on C's site in different crystals"], "results": {"r²SCAN": {"method": {"name": "r²SCAN supercell at one k-point, searched from several starting structures in PBEsol, with more supplied afterwards, corrected for its size, and set against HSE06's band edges, with the energies of the states that are stable or nearly so from a larger supercell of 280 atoms", "program": "VASP 6.6.1 for the supercells and the alignment of the band edges, and our DFT code for the host's permittivities, gap in HSE06 and competing phases, with our own scripts for the search, the relaxations and the size correction", "known_error": "As it's run here, against 33 measured levels of 4d and 5d metals on a site (21 in Si or Ge), this method was 0.18 eV off on average, or 14% of the gap (35% at worst), and mostly too high, where guessing mid-gap is 26% off. Any that it didn't find in the gap (5) count as at its edge. That passed our mark. The tests of the method as it's run here weren't blind: the calculation, and our rules for which values count, were refined after results on those cases had been seen, though nothing was fitted to them. Formation energies were checked only for 8 interstitial 3d metals in Si, and were 0.43 eV (16%) from measured ones on average, and mostly too low.", "formation_energies": "They are VASP's, all lowered by 0.41 eV, which is our DFT code's difference from it on single points at a charge of 0, each with its own elements. That is because VASP's PAW files here are lighter. The codes' difference can change with the guest's valence and bonds, so at another charge most of that shift may not apply."}, "values": {"host_band_gap_in_HSE06_eV": 5.3, "stable_charges": [1, 0, -1], "further_charges_may_be_stable": true, "transition_levels": [{"charges": "+1/0", "above_valence_band_eV": 1.75, "below_conduction_band_eV": 3.55}, {"charges": "0/-1", "above_valence_band_eV": 3.28, "below_conduction_band_eV": 2.02}], "formation_energy_with_fermi_level_at_valence_band_top_eV": {"+1": 11.19, "0": 12.94, "-1": 16.22, "-2": 22.02, "-3": 27.16}, "formation_energy_with_fermi_level_in_mid_gap_eV": 12.94, "growth_for_these_energies": {"favours_the_defect": "most", "chemical_potentials_from_elements_at_0_K_eV": {"Re": -0.18, "C": 0.12}, "in_equilibrium_with": ["solid Re₂C from the Materials Project"]}, "unpaired_electrons": {"+1": 2, "0": 1, "-1": 0}, "capture_of_a_carrier": {"charge_before": -1, "captures": "hole", "zero_phonon_line_eV": 3.28, "relaxation_energy_eV": 0.05, "mean_phonon_energy_meV": null, "huang_rhys_factor": null, "classical_barrier_to_nonradiative_capture_eV": null, "emission_peak_if_radiative_eV": 3.24, "emission_width_at_300_K_eV": 0.11}}, "bader_charges": {"method": "Bader's partition of r²SCAN's density in our DFT code, on VASP's structures and spins, in units of e. They are usually much smaller than formal charges.", "by_the_cell's_charge": {"+1": {"guest": 1.4, "atom_that_it_replaces": 0.0, "nearest_neighbours": [{"element": "C", "count": 4, "mean_charge": -0.29, "in_the_perfect_crystal": 0.0}]}, "0": {"guest": 1.13, "atom_that_it_replaces": 0.0, "nearest_neighbours": [{"element": "C", "count": 4, "mean_charge": -0.24, "in_the_perfect_crystal": 0.0}]}, "−1": {"guest": 0.87, "atom_that_it_replaces": 0.0, "nearest_neighbours": [{"element": "C", "count": 4, "mean_charge": -0.19, "in_the_perfect_crystal": 0.0}]}}}, "second_code": {"method": "Our DFT code repeated the stable states in r²SCAN as single points on VASP's structures and spins, with its own PAW files and its own energies of the elements. It then searched each for a lower electronic state, with the spin free and the atoms held. The structures, the band edges, any change in a larger supercell and any hydrogen-like estimate are taken from the first calculation, so those aren't checked.", "levels_above_valence_band": {"(+1/0)": {"VASP_eV": 1.75, "dft_eV": 1.73, "difference_as_percent_of_the_gap": -0.3}, "(0/−1)": {"VASP_eV": 3.28, "dft_eV": 3.26, "difference_as_percent_of_the_gap": -0.5}}, "formation_energy_from_the_elements_in_mid_gap": {"VASP_eV": 13.06, "dft_eV": 12.64, "difference_as_percent": -3.2}, "search_by_charge": {"+1": "It found no state more than 0.05 eV lower.", "0": "It found no state more than 0.05 eV lower.", "−1": "It found no state more than 0.05 eV lower."}}, "g0w0": {"method": "Our DFT code ran G₀W₀ from r²SCAN, without spin–orbit coupling, on the host's own cell, with a k-mesh of 6×6×6, and on the defect's closed shells, with the supercell's 128 sites and one k-point. A closed shell's quasiparticle gives the level with the atoms held, and our own code corrects that for the cell's size, taking its charge as a point. VASP's energy of the relaxation that follows is added where an electron leaves, and subtracted where one arrives. A level that takes several electrons at once is the mean of its steps. These levels weren't converged in the cell's size or checked against measurements, and a d or f level can depend strongly on the functional from which G₀W₀ starts.", "host's_gap_eV": 5.78, "levels": {"(0/−1)": {"r²SCAN's_level_as_percent_of_HSE06's_gap": 62, "G₀W₀'s_level_above_its_valence_band_eV": 3.54, "as_percent_of_its_gap": 61, "steps": [{"from_charge": -1, "to_charge": 0, "G₀W₀'s_level_with_the_atoms_held_eV": 3.65, "r²SCAN's_relaxation_energy_eV": 0.04, "change_in_a_larger_supercell_eV": -0.15}]}}}}, "HSE06": {"method": {"name": "HSE06 supercell at one k-point, with the atoms relaxed from where r²SCAN left them after a search in PBEsol, and from the structures that were supplied afterwards, and corrected for its size, with r²SCAN's changes of energy in a larger supercell of 280 atoms", "program": "Our DFT code, after the semilocal runs in VASP 6.6.1, with our own scripts for the search, the relaxations and the size correction", "known_error": "As it's run here, against 33 measured levels of 4d and 5d metals on a site (21 in Si or Ge), this method was 0.12 eV off on average, or 10% of the gap (32% at worst), and mostly too high, where guessing mid-gap is 26% off. Any that it didn't find in the gap (6) count as at its edge. That passed our mark. The tests of the method as it's run here weren't blind: the calculation, and our rules for which values count, were refined after results on those cases had been seen, though nothing was fitted to them."}, "values": {"host_band_gap_eV": 5.3, "stable_charges": [1, 0, -1], "transition_levels": [{"charges": "+1/0", "above_valence_band_eV": 1.54, "below_conduction_band_eV": 3.76}, {"charges": "0/-1", "above_valence_band_eV": 3.21, "below_conduction_band_eV": 2.09}], "capture_of_a_carrier": {"charge_before": -1, "captures": "hole", "zero_phonon_line_eV": 3.21, "relaxation_energy_eV": 0.04, "mean_phonon_energy_meV": null, "huang_rhys_factor": null, "classical_barrier_to_nonradiative_capture_eV": null, "emission_peak_if_radiative_eV": 3.17, "emission_width_at_300_K_eV": 0.11}}}, "DD-RSH-CAM": {"method": {"name": "DD-RSH-CAM supercell at one k-point, with the atoms relaxed from where r²SCAN left them after a search in PBEsol, and from the structures that were supplied afterwards, and corrected for its size, with r²SCAN's changes of energy in a larger supercell of 280 atoms", "program": "Our DFT code, after the semilocal runs in VASP 6.6.1, with our own scripts for the search, the relaxations and the size correction", "known_error": "As it's run here, against 31 measured levels of 4d and 5d metals on a site (21 in Si or Ge), this method was 0.17 eV off on average, or 13% of the gap (32% at worst), and mostly too high, where guessing mid-gap is 25% off. Any that it didn't find in the gap (6) count as at its edge. That passed our mark. It gave no value for 2 more. The tests of the method as it's run here weren't blind: the calculation, and our rules for which values count, were refined after results on those cases had been seen, though nothing was fitted to them."}, "values": {"host_band_gap_eV": 5.56, "stable_charges": [1, 0, -1], "transition_levels": [{"charges": "+1/0", "above_valence_band_eV": 1.71, "below_conduction_band_eV": 3.85}, {"charges": "0/-1", "above_valence_band_eV": 3.32, "below_conduction_band_eV": 2.23}], "capture_of_a_carrier": {"charge_before": -1, "captures": "hole", "zero_phonon_line_eV": 3.32, "relaxation_energy_eV": 0.04, "mean_phonon_energy_meV": null, "huang_rhys_factor": null, "classical_barrier_to_nonradiative_capture_eV": null, "emission_peak_if_radiative_eV": 3.28, "emission_width_at_300_K_eV": 0.11}}}}, "agreement": "The functionals r²SCAN, HSE06 and DD-RSH-CAM agree that this defect can turn positive (a donor level) or negative (an acceptor level), and that it is stable at a charge of +1, 0 and −1. A level counts here however deep it is, and needn't dope the crystal. Further charges may be stable in r²SCAN. Of the levels that can be compared, (+1/0) differs most: r²SCAN, HSE06 and DD-RSH-CAM put it 33%, 29% and 31% of the way up their gaps, and differ by 4% of the gap. These results aren't independent: they share the structures that were supplied, the hybrids otherwise start from r²SCAN's structures and spins, or from each other's, and try no other charge, and r²SCAN takes HSE06's band edges.", "formation_energy_from_the_elements_in_mid_gap": {"about": "The guest comes from its element at 0 K, and any atom that it replaces returns to its own, so no compound limits their chemical potentials. The Fermi level is in the middle of HSE06's gap, and each method has its own lowest charge there. The elements have r²SCAN's structures and magnetic orders in each method, but for weak moments and moves worth under 0.05 eV, and any change that r²SCAN found in a larger supercell is added in each. Unless it's noted otherwise, the r²SCAN and rev-vdW-DF2 values are VASP's, shifted by our DFT code's difference from it on single points in r²SCAN. The HSE06 value comes from the same code and supercells as its levels, with no dispersion forces. The rev-vdW-DF2 value comes from single points in VASP on r²SCAN's structures and spins, at each charge within 0.5 eV of the lowest in r²SCAN. HSE06's and rev-vdW-DF2's formation energies haven't been checked against measurements. HSE06's value rests on elemental Re, and a hybrid is poorly suited to a metal with partly filled d bands. The shift of VASP's values is 0.41 eV downwards.", "r²SCAN": {"program": "VASP, shifted towards our DFT code", "charge": 0, "energy_eV": 12.64}, "HSE06": {"program": "our DFT code", "charge": 0, "energy_eV": 12.51, "by_charge_with_fermi_level_at_valence_band_top_eV": {"+1": 10.97, "0": 12.51, "−1": 15.72}}, "rev-vdW-DF2": {"program": "VASP, shifted towards our DFT code", "charge": 0, "energy_eV": 12.89}, "agreement": {"on_the_sign": "they agree", "spread_eV": 0.38, "spread_as_percent_of_the_mean_size": 3}}, "explaining_quantities": {"about": "These are for the first supercell, and the charges that came out stable, except those whose energy is only an estimate. Each functional relaxes from the last one's structure, and stops once it's predicted to gain under 8 meV more (16 in r²SCAN, after its first step), so distances may be a few hundredths of an Å off its own minimum, or still the last one's. One k-point can split bonds that should be equal, by as much as 6% for a soft centre in a narrow gap, and so a splitting of that size doesn't show a real distortion. A guest's move off its site may be false too. Orbitals are Kohn–Sham ones at the supercell's one k-point, which misses the band edges, and count from that functional's own valence-band top with no correction for the cell's charge, so they aren't transition levels. The nearest atoms needn't all be bonded.", "host_band_edges_on_r²SCAN's_structure_with_the_mean_potentials_aligned": {"r²SCAN": {"valence_band_top_eV": 0.0, "conduction_band_bottom_eV": 4.33}, "HSE06": {"valence_band_top_eV": -0.6, "conduction_band_bottom_eV": 4.7}}, "host_static_permittivity_in_r²SCAN_principal_values": [5.8, 5.8, 5.8], "r²SCAN": {"moments_and_shares": "within VASP's atomic spheres", "nearest_atoms_of_the_replaced_atom_Å": {"C": [1.54, 1.54, 1.54, 1.54]}, "by_charge": {"+1": {"nearest_atoms_Å": {"C": [1.83, 1.84, 1.84, 1.84]}, "guest_off_its_site_Å": 0.03, "largest_move_of_a_host_atom_Å": 0.31, "the_cell's_moment_μB": 2, "moment_on_the_guest_μB": 1.7, "highest_filled_orbital": {"eV": -0.42, "percent_on_the_guest": 2}, "lowest_empty_orbital": {"eV": 1.33, "percent_on_the_guest": 80}}, "0": {"nearest_atoms_Å": {"C": [1.84, 1.84, 1.84, 1.84]}, "guest_off_its_site_Å": 0.02, "largest_move_of_a_host_atom_Å": 0.31, "the_cell's_moment_μB": 1, "moment_on_the_guest_μB": 0.86, "highest_filled_orbital": {"eV": 1.81, "percent_on_the_guest": 82}, "lowest_empty_orbital": {"eV": 2.32, "percent_on_the_guest": 81}}, "-1": {"nearest_atoms_Å": {"C": [1.83, 1.84, 1.84, 1.84]}, "guest_off_its_site_Å": 0.01, "largest_move_of_a_host_atom_Å": 0.3, "the_cell's_moment_μB": 0, "highest_filled_orbital": {"eV": 2.72, "percent_on_the_guest": 82}, "lowest_empty_orbital": {"eV": 4.94, "percent_on_the_guest": 17}}}}, "HSE06": {"moments_and_shares": "Hirshfeld's and Voronoi's, in our DFT code", "nearest_atoms_of_the_replaced_atom_Å": {"C": [1.54, 1.54, 1.54, 1.54]}, "by_charge": {"+1": {"nearest_atoms_Å": {"C": [1.83, 1.84, 1.85, 1.85]}, "guest_off_its_site_Å": 0.04, "largest_move_of_a_host_atom_Å": 0.31, "the_cell's_moment_μB": 2, "moment_on_the_guest_μB": 1.41, "highest_filled_orbital": {"eV": -0.45, "percent_on_the_guest": 1}, "lowest_empty_orbital": {"eV": 2.3, "percent_on_the_guest": 57}}, "0": {"nearest_atoms_Å": {"C": [1.83, 1.83, 1.84, 1.84]}, "guest_off_its_site_Å": 0.02, "largest_move_of_a_host_atom_Å": 0.3, "the_cell's_moment_μB": 1, "moment_on_the_guest_μB": 0.7, "highest_filled_orbital": {"eV": 1.66, "percent_on_the_guest": 57}, "lowest_empty_orbital": {"eV": 3.39, "percent_on_the_guest": 55}}, "-1": {"nearest_atoms_Å": {"C": [1.83, 1.83, 1.83, 1.83]}, "guest_off_its_site_Å": 0.01, "largest_move_of_a_host_atom_Å": 0.29, "the_cell's_moment_μB": 0, "highest_filled_orbital": {"eV": 2.73, "percent_on_the_guest": 56}, "lowest_empty_orbital": {"eV": 5.89, "percent_on_the_guest": 8}}}}, "DD-RSH-CAM": {"moments_and_shares": "Hirshfeld's and Voronoi's, in our DFT code", "nearest_atoms_of_the_replaced_atom_Å": {"C": [1.54, 1.54, 1.54, 1.54]}, "by_charge": {"+1": {"nearest_atoms_Å": {"C": [1.83, 1.83, 1.85, 1.85]}, "guest_off_its_site_Å": 0.04, "largest_move_of_a_host_atom_Å": 0.31, "the_cell's_moment_μB": 2, "moment_on_the_guest_μB": 1.43, "highest_filled_orbital": {"eV": -0.46, "percent_on_the_guest": 1}, "lowest_empty_orbital": {"eV": 2.71, "percent_on_the_guest": 56}}, "0": {"nearest_atoms_Å": {"C": [1.83, 1.83, 1.84, 1.84]}, "guest_off_its_site_Å": 0.02, "largest_move_of_a_host_atom_Å": 0.3, "the_cell's_moment_μB": 1, "moment_on_the_guest_μB": 0.71, "highest_filled_orbital": {"eV": 1.58, "percent_on_the_guest": 57}, "lowest_empty_orbital": {"eV": 3.73, "percent_on_the_guest": 54}}, "-1": {"nearest_atoms_Å": {"C": [1.83, 1.83, 1.83, 1.83]}, "guest_off_its_site_Å": 0.01, "largest_move_of_a_host_atom_Å": 0.29, "the_cell's_moment_μB": 0, "highest_filled_orbital": {"eV": 2.59, "percent_on_the_guest": 55}, "lowest_empty_orbital": {"eV": 6.2, "percent_on_the_guest": 7}}}}}, "structure": {"host": {"relaxed_in": "r²SCAN", "relaxed_by": "our DFT code", "origin_choice": 2, "cell": {"a": 3.56}, "sites": [["C", "8a", 0.125, 0.125, 0.125]], "starting_structure": "a measured one from the Crystallography Open Database"}, "defect_in_r²SCAN": {"supercell_vectors_Å": [[7.119, -7.119, 0.0], [7.119, 0.0, 7.119], [0.0, -7.119, 7.119]], "the_16_nearest_atoms_from_the_guest_by_charge_Å": {"+1": [["C", -1.03, 1.07, 1.07], ["C", 1.09, -1.05, 1.04], ["C", -1.03, -1.07, -1.07], ["C", 1.09, 1.05, -1.05], ["C", -1.8, -1.83, -0.01], ["C", -1.8, 1.83, 0.01], ["C", -1.8, 0.01, 1.83], ["C", -1.8, -0.01, -1.83], ["C", 0.05, -1.83, 1.82], ["C", 0.02, 1.83, 1.82], ["C", 0.02, -1.83, -1.83], ["C", 0.05, 1.83, -1.83], ["C", 1.86, -0.01, 1.82], ["C", 1.85, -1.82, 0.01], ["C", 1.85, 1.82, -0.01], ["C", 1.86, 0.01, -1.82]], "0": [["C", -1.05, 1.07, 1.06], ["C", -1.05, -1.07, -1.06], ["C", 1.09, -1.05, 1.05], ["C", 1.09, 1.05, -1.05], ["C", -1.81, -0.02, -1.82], ["C", -1.81, 0.02, 1.82], ["C", 0.01, -1.82, -1.82], ["C", 0.04, 1.82, -1.82], ["C", 0.01, 1.82, 1.82], ["C", 0.04, -1.82, 1.82], ["C", -1.82, -1.83, -0.02], ["C", -1.82, 1.83, 0.02], ["C", 1.85, 0.02, -1.82], ["C", 1.85, -0.02, 1.82], ["C", 1.85, -1.83, 0.02], ["C", 1.85, 1.83, -0.02]], "-1": [["C", 1.05, -1.06, 1.06], ["C", 1.05, 1.06, -1.06], ["C", -1.07, 1.06, 1.06], ["C", -1.07, -1.06, -1.06], ["C", 1.82, 1.83, -0.03], ["C", 1.82, -1.83, 0.02], ["C", -0.03, 1.82, 1.82], ["C", 1.82, -0.03, 1.83], ["C", 1.82, 0.03, -1.83], ["C", -0.03, -1.82, -1.82], ["C", -1.83, -1.82, -0.02], ["C", -1.83, 1.82, 0.02], ["C", 0.02, -1.83, 1.83], ["C", 0.02, 1.83, -1.83], ["C", -1.83, 0.02, 1.83], ["C", -1.84, -0.02, -1.83]]}}}, "notes": {"on all the methods": ["Charges from +3 to −3 were calculated, in a supercell of 128 atoms whose images lie 10.1 Å apart. There, at one mean-value k-point, away from Γ, VASP relaxed 45 defect structures with PBEsol, and then, with r²SCAN, the best at each charge that the defect held. A relaxation stops, often at its first step in the second functional, once it is predicted to gain under 4 meV more in the first or 8 meV in the second (16 after its first step), and that gain is counted. One that runs out of steps may have up to 50 meV left. The size correction (after Kumagai and Oba) uses a static permittivity of 5.8. Of the structures in PBEsol, 20 began from random distortions, at charges of +1, 0 and −1. Where PBEsol left other forms near the best there, the lowest few were relaxed in r²SCAN too. Last, one in PBEsol began from the best structure of a nearby charge. That stage found no clearly lower state that is counted. After all that, two more structures were supplied, since other runs of ours suggested a lower state or a further stable charge. At −2 and −3 there were two from a separate search of ours for the same defect, in r²SCAN and HSE06, whose moves of the atoms were copied from a wider supercell. Each was relaxed in r²SCAN in the first supercell and, if it was sound there, in the larger one, which decides. That lowered r²SCAN's own state by 0.91 eV at −2 and 3.01 eV at −3. No such find was supplied at other charges, whose changes in the larger supercell stay as they were.", "At a charge of −1 and −2 the larger supercell changed the energy by far more than is usual, so the two cells may have relaxed to different structures, and the energies and levels there are less sure.", "Only the nearest neighbours are listed, so longer bonds may be left out.", "Every value leaves out spin–orbit coupling, which in r²SCAN hardly changes the host's gap. It is strong in the 5d shell of Re, so any level or spin that involves that shell is less sure.", "The host was relaxed with its symmetry kept. On a coarser k-mesh that both codes took, VASP's gap with the supercell's PAW files differs from our DFT code's in HSE06 by −0.018 eV (−0.3%), and in DD-RSH-CAM by −0.009 eV (−0.2%).", "DD-RSH-CAM's share of exact exchange comes from the electronic permittivity in r²SCAN, and wasn't made self-consistent. Fitted to the screening in the random-phase approximation on r²SCAN's bands, its inverse range is 1.68 Å⁻¹.", "The search can still miss a lower structure. In 91 settled defects of a random sample, twelve further random starting structures at each charge that they held lowered the least energy at some Fermi level by over 0.1 eV in 11, in r²SCAN's first supercell. The median of those falls was 0.4 eV (17% of the gap), and the largest 1.9 eV. Counting unstable charges too, 27 of 424 states fell by over 0.1 eV. This record's values include no such further random structures.", "To scale any error here, 0.1 eV is 1.9% of this crystal's gap in HSE06. The tests and other runs of ours that the methods' notes cite mostly used earlier builds of the programs."], "on r²SCAN": ["Aligned by the mean electrostatic potential, HSE06's valence-band top lies 0.60 eV below r²SCAN's, and its conduction-band bottom 0.38 eV above r²SCAN's, whose gap is 4.33 eV with the supercell's settings. Unless it is said below, a deep level stays put while those edges move, so its depth changes by that edge's shift.", "With r²SCAN, VASP also relaxed the states that are stable or nearly so in a larger supercell, of 280 atoms whose images lie 12.8 Å apart, and corrected them likewise. That changed their energies by −0.28 eV at +1, −0.37 eV at 0, −0.53 eV at −1, −0.75 eV at −2 and −0.81 eV at −3. The results include those changes, while the structures and the relaxation that follows a capture are the first cell's. Any other charge takes the change of the nearest one that was repeated. Counting from the valence-band top, the first cell alone gave (+1/0) at 1.84 eV; (0/−1) at 3.44 eV. A still larger cell might move (0/−1) and the formation energy by up to as much again, either way.", "At a charge of +1, with two unpaired electrons and 77% of the atoms' spin on one Re, it has 4 C at 1.84 Å, where C had 4 C at 1.54 Å. At a charge of 0, with one unpaired electron and 78% of the atoms' spin on one Re, it has 4 C at 1.84 Å, where C had 4 C at 1.54 Å. At a charge of −1, it has 4 C at 1.84 Å, where C had 4 C at 1.54 Å.", "At a charge of −3 it or the atoms near it can rearrange, but the best such structure that was found misses being stable by 0.34 eV where it comes nearest: it has 7 C at 1.75 to 2.10 Å, where C had 4 C at 1.54 Å, and lies 0.8 Å off the site, and one C atom has moved 1.6 Å off its site.", "At a charge of −1 the defect can capture a hole from the valence-band top, which frees 3.28 eV. The atoms then move, by 0.4 amu^½ Å in mass-weighted distance, and give 0.05 eV to phonons, so the emission peaks at 3.24 eV. They relax too little within the cell for the phonons' energy to be told from noise, but by a classical estimate the band is 0.11 eV wide at half its height at 300 K. As it came, that energy is 117 meV, for a Huang–Rhys factor of 0.4, which is only for information. The two states' parabolas cross 57.8 eV up, which is the classical barrier to capture without light. Any error in HSE06's gap passes into these energies. This isn't the light of a transition within Re's own d or f shells, which wasn't calculated. With so little relaxation the barrier can't be told from noise either. In our tests of an earlier version of this method in GaN, emission peaks were 0.15 to 0.9 eV too low, or 4 to 26% of its gap.", "Where Re has a partly filled d or f shell, its levels are less sure, since r²SCAN misplaces such a shell. At a charge of +2 a state with three unpaired electrons lay lowest in PBEsol, but had some of its charge in a band. So the one that was kept, with one unpaired electron, may be an excited state, and that charge more stable than it seems.", "With the Fermi level at the valence-band top, the formation energy is 13.59 eV at a charge of +3. By these runs that charge is never stable, and in a larger cell the defect may not keep it.", "No formation energy is given at a charge of +2, where the spin that lay lowest in PBEsol had some of its charge in a band, so that the one that was kept may be an excited state.", "The supercell's shape and volume were held, and the strain around this Re reaches its images, so the formation energies may be too high or too low.", "The size correction reaches 3.1 eV in the first supercell, so the energy at a charge of −3 is less sure. HSE06 often makes so wide a gap too narrow, by a few tenths of an eV or, in the widest, by over 2 eV, so levels may lie further from one edge or both than is given, and one just inside the true gap may be missed. The edges' error also passes into the formation energies of charged states, and of those with a shallow or localised carrier.", "The chemical potentials rest on energies at 0 K in r²SCAN, by our DFT code, of the elements, the host and any competing phases, each relaxed within its symmetry and searched for lower magnetic states in small cells. Those phases were picked from lists of known and predicted crystals by earlier calculations and learned potentials' estimates, so one may have been missed. Unmeasured cells that seem to be only the host with a little of the guest weren't counted.", "Carbon's chemical potential is diamond's own, counted from graphite."], "on HSE06": ["Our DFT code then relaxed the perfect cell and ten of the defect's structures in HSE06, on the same lattice. The perfect cell's atoms hardly moved. The valence-band top is the perfect cell's highest level, moved by HSE06's step from its k-point to the true top, and the gap of 5.3 eV is HSE06's by our DFT code.", "At each structure's end our DFT code searched for a lower electronic state, with the net spin free. The atoms were held in that search, so it can miss a state that is lower only once they have moved. For the states that count it found none more than 0.03 eV lower.", "Last, this hybrid relaxed the defect straight from each supplied structure. At −2 and −3 that gave the state that counts, whose gain on relaxing is from there.", "With r²SCAN, VASP also relaxed the states that are stable or nearly so in a larger supercell, of 280 atoms whose images lie 12.8 Å apart, and corrected them likewise. That changed their energies by −0.28 eV at +1, −0.37 eV at 0, −0.53 eV at −1, −0.75 eV at −2 and −0.81 eV at −3. HSE06 wasn't run in that cell, and its energies at those charges are given the same changes. A still larger cell might move a level by up to as much again, either way. Any other charge takes the change of the nearest one that was repeated.", "As the Fermi level rises through the gap, the defect's charge goes from +1 to 0, then −1. (+1/0) lies 1.54 eV above the valence-band top and 3.76 eV below the conduction-band bottom. (0/−1) lies 3.21 eV above the valence-band top and 2.09 eV below the conduction-band bottom.", "Counting from the valence-band top, the study from r²SCAN's energies, in the same gap, has (+1/0) at 1.75 eV; (0/−1) at 3.28 eV.", "At a charge of +1, with two unpaired electrons and 71% of the atoms' spin on one Re, it has 4 C at 1.84 Å, where C had 4 C at 1.54 Å. At a charge of 0, with one unpaired electron and 70% of the atoms' spin on one Re, it has 4 C at 1.83 Å, where C had 4 C at 1.54 Å. At a charge of −1, it has 4 C at 1.83 Å, where C had 4 C at 1.54 Å.", "At a charge of −3 it can rearrange, but the best such structure that was found misses being stable by 0.23 eV where it comes nearest: it has 7 C at 1.73 to 2.10 Å, where C had 4 C at 1.54 Å, and lies 0.8 Å off the site, and one C atom has moved 1.6 Å off its site.", "The defect's own relaxation in HSE06 gained 0.02 eV at +3, 0.01 eV at +2, 0.01 eV at +1, 0.01 eV at 0, 0.01 eV at −1, 0.33 eV at −2 and 0.35 eV at −3.", "At a charge of −1 the defect can capture a hole from the valence-band top, which frees 3.21 eV. The atoms then move, by 0.4 amu^½ Å in mass-weighted distance, and give 0.04 eV to phonons, so the emission peaks at 3.17 eV. They relax too little within the cell for the phonons' energy to be told from noise, but by a classical estimate the band is 0.11 eV wide at half its height at 300 K. As it came, that energy is 118 meV, for a Huang–Rhys factor of 0.3, which is only for information. The two states' parabolas cross 63.2 eV up, which is the classical barrier to capture without light. Any error in HSE06's gap passes into these energies. This isn't the light of a transition within Re's own d or f shells, which wasn't calculated. With so little relaxation the barrier can't be told from noise either. This hybrid's light, as it's calculated here, wasn't checked against measurement.", "Where Re has a partly filled d or f shell, its levels are less sure, since its starting structures and spins come mostly from semilocal functionals, and a hybrid too can misplace such a shell.", "HSE06 often makes so wide a gap too narrow, by a few tenths of an eV or, in the widest, by over 2 eV, so levels may lie further from one edge or both than is given, and one just inside the true gap may be missed."], "on DD-RSH-CAM": ["Our DFT code then relaxed the perfect cell and ten of the defect's structures in DD-RSH-CAM, on the same lattice. The perfect cell's atoms hardly moved. The valence-band top is the perfect cell's highest level, moved by DD-RSH-CAM's step from its k-point to the true top, and the gap of 5.6 eV is DD-RSH-CAM's by our DFT code. DD-RSH-CAM's share of exact exchange falls from 100% at short range to 17% at long range, which is the inverse of the crystal's electronic permittivity, and is half way between at 0.3 Å.", "At each structure's end our DFT code searched for a lower electronic state, with the net spin free. The atoms were held in that search, so it can miss a state that is lower only once they have moved. For the states that count it found none more than 0.03 eV lower.", "Last, this hybrid relaxed the defect straight from each supplied structure. At −2 and −3 that gave the state that counts, whose gain on relaxing is from there.", "With r²SCAN, VASP also relaxed the states that are stable or nearly so in a larger supercell, of 280 atoms whose images lie 12.8 Å apart, and corrected them likewise. That changed their energies by −0.28 eV at +1, −0.37 eV at 0, −0.53 eV at −1, −0.75 eV at −2 and −0.81 eV at −3. DD-RSH-CAM wasn't run in that cell, and its energies at those charges are given the same changes. A still larger cell might move a level by up to as much again, either way. Any other charge takes the change of the nearest one that was repeated.", "As the Fermi level rises through the gap, the defect's charge goes from +1 to 0, then −1. (+1/0) lies 1.71 eV above the valence-band top and 3.85 eV below the conduction-band bottom. (0/−1) lies 3.32 eV above the valence-band top and 2.23 eV below the conduction-band bottom.", "Counting from the valence-band top, the study from r²SCAN's energies, in HSE06's gap of 5.3 eV, has (+1/0) at 1.75 eV; (0/−1) at 3.28 eV. That puts (+1/0) 3.55 eV and (0/−1) 2.02 eV below HSE06's conduction-band bottom.", "At a charge of +1, with two unpaired electrons and 72% of the atoms' spin on one Re, it has 4 C at 1.84 Å, where C had 4 C at 1.54 Å. At a charge of 0, with one unpaired electron and 71% of the atoms' spin on one Re, it has 4 C at 1.83 Å, where C had 4 C at 1.54 Å. At a charge of −1, it has 4 C at 1.83 Å, where C had 4 C at 1.54 Å.", "At a charge of −3 it can rearrange, but the best such structure that was found misses being stable by 0.22 eV where it comes nearest: it has 7 C at 1.73 to 2.10 Å, where C had 4 C at 1.54 Å, and lies 0.8 Å off the site, and one C atom has moved 1.6 Å off its site.", "The defect's own relaxation in DD-RSH-CAM gained 0.02 eV at +3, 0.02 eV at +2, 0.01 eV at +1, 0.01 eV at 0, 0.01 eV at −1, 0.34 eV at −2 and 0.36 eV at −3.", "At a charge of −1 the defect can capture a hole from the valence-band top, which frees 3.32 eV. The atoms then move, by 0.4 amu^½ Å in mass-weighted distance, and give 0.04 eV to phonons, so the emission peaks at 3.28 eV. They relax too little within the cell for the phonons' energy to be told from noise, but by a classical estimate the band is 0.11 eV wide at half its height at 300 K. As it came, that energy is 119 meV, for a Huang–Rhys factor of 0.4, which is only for information. The two states' parabolas cross 61.9 eV up, which is the classical barrier to capture without light. Any error in DD-RSH-CAM's gap passes into these energies. This isn't the light of a transition within Re's own d or f shells, which wasn't calculated. With so little relaxation the barrier can't be told from noise either. This hybrid's light, as it's calculated here, wasn't checked against measurement.", "Where Re has a partly filled d or f shell, its levels are less sure, since its starting structures and spins come mostly from semilocal functionals, and a hybrid too can misplace such a shell."]}, "run_times": ["HSE06 single point, with a search for lower states, in our DFT code (128 atoms): 159 s on 8 vCPUs (AMD EPYC).", "HSE06 relaxation, with a search for lower states, in our DFT code (128 atoms): 114 s on 8 vCPUs (AMD EPYC).", "HSE06 band edges of the host in our DFT code (2 atoms): 4 s on 16 vCPUs (AMD EPYC).", "HSE06 relaxation, with a search for lower states, in our DFT code, 8 runs (128 atoms): 13 to 30 s each on one H200.", "DD-RSH-CAM single point, with a search for lower states, in our DFT code (128 atoms): 202 s on 8 vCPUs (AMD EPYC).", "DD-RSH-CAM relaxation, with a search for lower states, in our DFT code (128 atoms): 118 s on 8 vCPUs (AMD EPYC).", "DD-RSH-CAM band edges of the host in our DFT code (2 atoms): 6 s on 16 vCPUs (AMD EPYC).", "DD-RSH-CAM relaxation, with a search for lower states, in our DFT code, 8 runs (128 atoms): 19 to 46 s each on one H200.", "HSE06 relaxation, with a search for lower states, in our DFT code, 2 runs (128 atoms): 21 to 27 s each on one H100.", "HSE06 single point, with a search for lower states, in our DFT code (128 atoms): 18 s on one H200.", "DD-RSH-CAM relaxation, with a search for lower states, in our DFT code, 2 runs (128 atoms): 32 to 33 s each on one H100.", "DD-RSH-CAM single point, with a search for lower states, in our DFT code (128 atoms): 46 s on one H200.", "HSE06 single point of a reference in our DFT code, 2 runs (2 to 4 atoms): 16 to 100 s each on 8 vCPUs (AMD EPYC, Intel Xeon).", "r²SCAN single point, with a search for lower states, in our DFT code, 4 runs (128 atoms): 48 to 242 s each on 8 vCPUs (AMD EPYC, Intel Xeon).", "r²SCAN single point of a reference in our DFT code, 2 runs (2 to 4 atoms): 4 to 13 s each on 8 vCPUs (AMD EPYC, Intel Xeon).", "G₀W₀ of the host in our DFT code (2 atoms): 5 s on 16 vCPUs (AMD EPYC).", "G₀W₀ of a doped supercell in our DFT code (128 atoms): 36 s on 16 vCPUs (AMD EPYC)."]}